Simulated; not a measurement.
{"formula": "ZnSnN2", "space_group": "I-42d", "property": "vacancy", "of": {"defect": "Sn vacancy", "charge": 0}, "method": {"name": "r²SCAN supercell, relaxed in a fixed cell", "program": "dft", "known_error": "In 25 pure metals the vacancy's energy was 0.3 eV from the measured one on average and up to 1.1 eV off, and five vacancies other than O's in compounds with a gap were 0.2 to 1.1 eV too low; no alloy or metallic compound was checked, and of magnetic compounds only two oxides, whose O vacancies were 0.3 and 0.9 eV too high."}, "notes": ["It is in a supercell of 80 atoms that repeats every 10.6 Å.", "In the compound the chemical potential of Sn is at most its element's, and wherever it is lower, the vacancy costs less by as much.", "This functional tends to spread electrons that may really be localised, with a distortion and a deep level, and no starting structure was made to localise a single one.", "Only the neutral defect was calculated, though in a crystal with a gap a charged one may cost less.", "The values leave out spin–orbit coupling."], "caution": "Some of these results are doubtful; see the notes after them.", "values": {"formation_energy_with_its_atom_put_in_its_element_eV": 4.9, "the_same_with_no_atom_moved_eV": 7.8, "element_as": "grey Sn (space group Fd-3m)", "change_of_net_moment_muB": 0.0}, "structure": {"cell": {"a": 4.745, "c": 9.575}, "sites": [["Zn", "4a", 0, 0, 0], ["Sn", "4b", 0, 0, 0.5], ["N", "8d", 0.2468, 0.25, 0.125]], "relaxed_in": "r²SCAN", "starting_structure": "a calculated one from the Open Quantum Materials Database"}, "ground_state": {"method": "r²SCAN", "program": "dft", "energy_above_hull_meV_per_atom": 8, "magnetic_order": "none"}, "notes_on_the_results": {"notes": ["Relaxing moves the nearest atoms: 4 N by 0.15 to 1.43 Å inwards. That counts only the distance from the site, and the whole move is up to 2.31 Å. The distances that shorten by 0.4 Å or more, to under 3.6 Å, are 1 N–N from 3.38 to 1.25 Å, 2 N–N from 3.38 to 1.41 Å, 1 N–Sn from 3.94 to 2.69 Å, 1 N–Zn from 3.95 to 2.70 Å, 1 N–Sn from 3.94 to 2.97 Å, 1 N–Zn from 5.18 to 2.99 Å and 12 more, which may include new bonds.", "The crystal's gap in r²SCAN is 0.39 eV, and the vacancy leaves 4.0 electrons in the conduction band or near it. Electrons or holes crowd the band of so small a cell, and an estimate of that, 0.11 eV, has been taken off the energy. Even so, the vacancy's energy can lie 0.5 eV from a lone one's.", "A learned potential (PET-OMat) gave DFT its first guess. It also pushed the atoms around this vacancy to look for other minima, and the lowest that it reached in that way led DFT to a higher form. Four further starting structures for DFT had a new bond or two between the vacancy's anions. One of those gave the lowest form. Also relaxed: the same site from a starting structure with bonded anions, 0.19 eV higher (its largest move is N's 1.84 Å, its shortest new contact is N–N at 1.14 Å and its highest filled level lies about 0.9 eV above the valence band); the same site from a pushed guess, 0.71 eV higher (its largest move is N's 2.26 Å, its shortest new contact is N–N at 1.15 Å and its highest filled level lies about 0.4 eV above the valence band); the same site from a starting structure with bonded anions, 0.97 eV higher (its largest move is N's 1.19 Å, its shortest new contact is N–N at 1.21 Å and its highest filled level lies about 0.8 eV above the valence band); the same site from the undistorted crystal, 2.04 eV higher.", "The remaining notes are on the crystal's structure and ground state.", "The crystal lies 8 meV per atom above another structure of this formula, one from the Materials Project in space group Pna2_1.", "In r²SCAN, a gap as narrow as this crystal's is often half the real one, or less."]}, "run_times": {"this_property": ["The learned potential PET-OMat, relaxations of a supercell with a vacancy (79 atoms, 1 defect position): 31 s on 16 vCPUs (Intel Xeon).", "r²SCAN relaxation in a fixed cell, 10 runs (12 k-points): from 61 s (80 atoms, 6 steps) to 3.8 min (79 atoms, 24 steps) on 16 vCPUs (AMD EPYC), summing to 19 min.", "r²SCAN single point, 15 runs: from 14 s (8 atoms, 480 k-points) to 2.5 min (79 atoms, 48 k-points) on 16 vCPUs (AMD EPYC), summing to 21 min.", "r²SCAN single point, 2 runs: 11 s (8 atoms, 120 k-points) and 3.0 min (79 atoms, 12 k-points, spin-polarised) on 4 vCPUs.", "Together these used 11 vCPU-hours.", "Its runs, timed or not, include those on the perfect crystal, but not any shared ones behind its element's energy."]}}